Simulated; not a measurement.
{"formula": "Cu2MgSiTe4", "space_group": "I-42m", "property": "second-order optical susceptibility", "method": {"name": "r²SCAN perturbation theory to third order, for the electrons at low frequency with the ions held, on the structure from r²SCAN+rVV10", "program": "Our DFT code, with our own scripts for the figures over directions", "known_error": "In our tests on CdTe, ZnGeP₂, GaAs and ZnO, whose gaps in r²SCAN are under 1.5 eV, the largest entries were 1.2, 1.2, 1.35 and 3.2 times those measured with infrared light (ZnO's by Zu et al., arXiv:2304.14532), and a smaller entry was far rougher."}, "notes": ["The response has local fields but no excitons, and keeps r²SCAN's own gap, which is about 1.0 eV on its k-mesh, though a mesh can miss the band edges.", "d is half of χ⁽²⁾, in Voigt's notation with x, y and z along a, b and c. Symmetry, and Kleinman's at low frequency, gives the entries that aren't listed, and all change sign in the inverted crystal.", "A powder's d is Kurtz and Perry's root mean square over orientations, which ignores phase matching. The largest d is a size, without its sign.", "Copper's filled 3d levels lie too high in r²SCAN, which often makes the gap far too narrow, so the electrons' response may be several times too large.", "A direction in square brackets is a lattice vector's.", "The values leave out spin–orbit coupling.", "The remaining notes are on the crystal's structure and ground state.", "r²SCAN+rVV10 puts Cu's and Ag's filled d levels too high, so such a compound's gap is typically 0.6 to 1.1 eV too narrow, and can close.", "With spin–orbit coupling a gap in r²SCAN+rVV10 is usually too narrow, so it needn't be nearer the real one than the gap without."], "values": {"powder_d_pm_per_V": 92.4, "largest_d_with_pump_and_harmonic_polarised_alike_pm_per_V": 126, "light_polarised_for_that_d": "along [221]", "d_pm_per_V": {"d14": -109}, "refractive_indices_for_light_polarised": {"across c": 2.98, "along c": 3.156}, "miller_ratio_pm_per_V": 0.165}, "structure": {"cell": {"a": 6.11, "c": 11.741}, "sites": [["Cu", "4d", 0, 0.5, 0.25], ["Mg", "2a", 0, 0, 0], ["Si", "2b", 0, 0, 0.5], ["Te", "8i", 0.232, 0.232, 0.3667]], "relaxed_in": "r²SCAN+rVV10", "starting_structure": "a calculated one, made by putting other elements into a structure from the Materials Project or the Crystallography Open Database and relaxing it with the learned potential PET-OMat"}, "ground_state": {"method": "r²SCAN+rVV10", "program": "our DFT code", "energy_above_hull_meV_per_atom": 25, "magnetic_order": "none"}, "repeats": [{"of": "the static χ⁽²⁾", "report": ["Static χ⁽²⁾: not repeated. The semilocal gap is under 1.8 eV, which is too narrow for the k-points that we allow in ABINIT."]}], "notes_on_the_results": {"notes": ["Miller's ratio is the powder's d over the cube of the mean linear susceptibility. The run bounds its own numerical error at 0.21 pm/V in an entry of d."]}, "run_times": {"this_property": ["Our DFT code, r²SCAN DFPT Raman tensors and χ⁽²⁾ with their ground state (8 atoms, 4×4×4 k-mesh, 8×8×8 k-mesh for the density and further k-points of its own for the field's response): 3.8 min on 16 vCPUs (AMD EPYC)."]}}